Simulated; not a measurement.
{"formula": "Mg3CrHf2N6", "space_group": "C2/m", "property": "plasma frequency and Fermi velocity", "method": {"name": "r²SCAN", "program": "The DFT code and BoltzTraP2 26.3.1", "known_error": "In our tests on 28 metals, its plasma frequencies missed the measured ones by 13% in the median and were mostly too high, most of all in the magnets Fe and FeSn, at 1.7 and 2.6 times the measured."}, "notes": ["BoltzTraP2 interpolated the bands from 3554 irreducible k-points. The sums over the Fermi surface are at 300 K, without spin–orbit coupling. The plasma frequency is Drude's, unscreened. All electrons are taken to have one mean free path λ, which isn't calculated. Correlations that make electrons heavier are left out.", "These are the figures of the magnetic order that is given, and can change much with that order.", "The remaining notes are on the crystal's structure and ground state.", "r²SCAN can give a metal moments that are too large, or that the real one lacks, and can choose the wrong order."], "caution": "The crystal's structure or ground state is in some doubt; see the notes after the results.", "structure": {"cell": {"a": 13.533, "b": 3.12, "c": 6.197, "beta": 103.72}, "sites": [["Mg", "2a", 0, 0, 0], ["Mg", "4i", 0.3376, 0, 0.6679], ["Cr", "2c", 0, 0, 0.5], ["Hf", "4i", 0.3369, 0, 0.1768], ["N", "4i", 0.1595, 0, 0.5822], ["N", "4i", 0.1676, 0, 0.0769], ["N", "4i", 0.4987, 0, 0.2715]], "relaxed_in": "r²SCAN", "starting_structure": "a calculated one from the Alexandria database"}, "values": {"plasma_frequency_eV": 1.29, "rms_fermi_velocity_1e5_m_per_s": 1.6, "resistivity_times_mean_free_path_1e-16_ohm_m2": 54.8, "lowest_plasma_frequency_eV": 0.54, "highest_plasma_frequency_eV": 1.6, "resistivity_times_mean_free_path_along_best_axis_1e-16_ohm_m2": 37.7, "resistivity_times_mean_free_path_along_worst_axis_1e-16_ohm_m2": 211, "spin_polarisation_of_current_percent": 100}, "ground_state": {"method": "r²SCAN", "program": "dft", "energy_above_hull_meV_per_atom": 62, "magnetic_order": "ferromagnetic", "kind_of_order_is_decided_in_this_method": false}, "notes_on_the_results": {"notes": ["The plasma frequency is 1.60 eV along b, 1.45 at 23° from [101] and 0.54 at 19° from [10−1], with a root mean square of 1.29.", "The resistivity times λ is 37.7 × 10⁻¹⁶ Ω m² along b, 42.5 at 23° from [101] and 211 at 18° from [10−1], with a harmonic mean of 54.8.", "The mean plasma frequency is 1.29 eV for the majority spin and 0.02 eV for the minority spin, which add in squares. In these sums the two spins have 0.26 and 0.00 states per eV and atom. With one relaxation time, the current's spin polarisation is 100%, in favour of the majority spin.", "The remaining notes are on the crystal's structure and ground state.", "The magnetic order is undecided, since the lowest states are too close to rank with confidence.", "The ground state's Fermi level lies about 0.4 eV below a gap of about 0.9 eV, with 1 hole between them for every 12 atoms.", "Without a U, r²SCAN may turn an insulating nitride with moments into a metal: in our tests HSE06 opened a gap of over 0.3 eV in 12 of 40 such metals."]}, "run_times": {"this_property": ["r²SCAN single point with band energies, 11 runs (12 atoms, 960 k-points, spin-polarised): from 30 s (bands at 168 k-points) to 97 s (bands at 889 k-points) on 16 vCPUs, summing to 8.6 min.", "BoltzTraP2, band interpolation and Boltzmann transport, 3 runs (12 atoms, 8 bands): from 3 s (168 irreducible k-points) to 7 s (1,171 irreducible k-points) on 4 vCPUs (Intel Xeon), summing to 13 s.", "BoltzTraP2, band interpolation and Boltzmann transport (12 atoms, 8 bands, 3,554 irreducible k-points): 32 s on 32 vCPUs (Intel Xeon).", "Together these used 2.6 vCPU-hours."]}}